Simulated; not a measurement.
{"material": "amorphous Ta₄₄Si₃₁Hf₂₅ oxide", "family": "amorphous high-κ oxides", "design": {"base": "Ta", "second": "Si", "second_percent": 31, "third": "Hf", "third_percent": 25, "fourth": null, "fourth_percent": 0, "nitrogen": 0}, "nominal_atomic_percent": {"Hf": 7.76, "O": 68.94, "Si": 9.63, "Ta": 13.66}, "method": "One cell of this glass, which learned potentials quenched from the melt and DFT then relaxed. One cell's values scatter about the glass's. Springs kept the hot anions from pairing. So fast a quench leaves more disorder than a real glass has, and the composition may really crystallise or unmix. VASP then calculated the cells in r²SCAN+rVV10 at one k-point, without spin. A cell counts as relaxed if no force is over 0.15 eV/Å. A learned potential proposes how the ions follow a strain or a field, and directions in which it slides are pinned. That can leave one cell's modulus a fifth too high. The moduli are Voigt's averages, an upper bound. Neighbours are counted within 1.32 times the cation's usual distance to its three nearest anions, and their means are over the cations. The mean bond length averages each kind of bond's median. The formation energy is from the elements' crystals and molecules, whose runs had their own cutoff and k-meshes, with no correction. The electrons' responses are plain r²SCAN's. The spectrum is of independent electrons on a finer mesh, with the empty bands raised by HSE06's shift. Tauc's line is fitted where α is 30,000 to 200,000 per cm, and no gap is given where it ends well below the cells' lowest transitions. The index is at 633 nm, from ε∞ in a finite field, with that spectrum's dispersion.", "check_against_measurements": {"summary": "Against measurements on dense films and bulk glasses of oxides and oxynitrides, this method's mean error, and its root-mean-square error in a change, were: density 1% low and 5% (45 cases); Young's modulus 18% low and 21% (29 cases); index 1% high and 3% (34 cases); dielectric constant κ 3% low and 37% (76 cases); Tauc gap 13% low and 23% (31 cases, and 1 with no value). Over amorphous materials of all sorts, they were 1% high and 2% for 50 bond lengths, and 1% high and 13% for 53 coordination numbers. No formation energy or thermal conductivity was compared.", "properties": {"density": {"bar": "met", "least_change_taken_as_resolved": "12%"}, "Young's modulus": {"bar": "missed, with an error in a change of 21% (23% among films), against a bar of 11% and 64% for predicting no change", "least_change_taken_as_resolved": "26%"}, "refractive index": {"bar": "missed, with an error in a change of 4.1% among films, against a bar of 3.5% and 19% for predicting no change", "least_change_taken_as_resolved": "7%"}, "dielectric constant κ": {"bar": "missed, with an error in a change of 37% (45% among films), against a bar of 15% and 90% for predicting no change", "least_change_taken_as_resolved": "57%"}, "Tauc gap": {"bar": "missed, with an error in a change of 23%, against a bar of 9% and 39% for predicting no change", "least_change_taken_as_resolved": "26%"}, "mean bond length": {"bar": "missed, with an error in a change of 2.7% among films, against a bar of 2% and 22% for predicting no change", "least_change_taken_as_resolved": "4%"}, "mean coordination number": {"bar": "missed, with an error in a change of 13% (15% among films), against a bar of 10% and 69% for predicting no change", "least_change_taken_as_resolved": "17%"}}}, "atoms_in_the_cell": {"Hf": 8, "O": 71, "Si": 10, "Ta": 14}, "density_g_per_cm3": 6.313, "youngs_modulus_gpa": 83.146, "mean_coordination": 5.219, "mean_bond_length_angstrom": 1.919, "formation_energy_ev_per_atom": -3.17, "static_dielectric_constant": 13.291, "refractive_index": 1.894, "tauc_gap_ev": 5.084, "bulk_modulus_gpa": 61.107, "shear_modulus_gpa": 32.652, "electronic_dielectric_constant": 3.477, "hse06_gap_between_levels_at_gamma_ev": 5.029, "failures": [], "structure_from_the_learned_potential": {"cubic_cell_side_angstrom": 11.316, "positions_angstrom": {"Hf": [[6.819, 4.355, 5.152], [9.612, 3.212, 6.722], [5.361, 1.209, 9.703], [2.391, 1.589, 0.24], [9.568, 3.654, 1.519], [5.712, 0.961, 6.403], [0.776, 1.761, 3.418], [10.92, 8.979, 3.595]], "O": [[2.579, 1.355, 4.518], [1.603, 3.64, 3.022], [1.39, 2.636, 10.253], [5.129, 1.607, 2.773], [9.192, 1.995, 8.329], [10.02, 5.3, 6.133], [7.11, 10.988, 6.846], [7.797, 11.309, 3.404], [5.788, 4.758, 3.384], [8.927, 2.365, 0.031], [0.511, 0.726, 5.411], [3.911, 0.287, 10.951], [9.062, 8.962, 2.939], [2.111, 8.324, 0.362], [4.057, 2.75, 9.558], [3.096, 8.078, 6.781], [8.425, 5.2, 1.202], [6.015, 2.251, 8.014], [7.5, 2.813, 2.445], [5.147, 4.257, 6.149], [10.478, 4.886, 2.971], [1.573, 10.945, 0.153], [11.256, 6.76, 0.353], [0.017, 8.758, 9.992], [3.864, 1.997, 6.721], [3.751, 10.233, 2.114], [9.965, 2.1, 3.049], [10.345, 8.089, 7.408], [7.23, 0.44, 9.879], [8.652, 3.523, 4.845], [10.957, 3.926, 8.01], [10.847, 4.201, 0.178], [9.341, 1.203, 5.668], [4.929, 8.729, 0.222], [5.759, 8.856, 7.7], [10.272, 11.177, 10.263], [3.673, 3.286, 1.301], [4.431, 6.949, 4.511], [10.28, 9.993, 5.119], [8.093, 6.585, 7.776], [1.131, 5.377, 9.728], [5.759, 5.112, 8.553], [3.471, 5.573, 2.678], [10.432, 7.23, 4.638], [5.624, 7.224, 2.273], [1.615, 5.863, 5.104], [6.915, 9.483, 1.604], [5.954, 2.072, 0.181], [1.698, 8.533, 4.113], [6.648, 2.116, 5.046], [0.312, 1.645, 1.164], [2.818, 4.392, 7.758], [9.134, 10.987, 1.25], [4.773, 11.233, 8.176], [1.9, 5.111, 0.823], [0.022, 3.288, 5.171], [7.95, 8.674, 6.126], [3.34, 9.303, 9.556], [4.632, 11.165, 5.014], [11.21, 9.144, 1.331], [7.636, 6.171, 5.108], [6.008, 4.757, 0.573], [7.819, 4.145, 7.242], [8.317, 9.447, 8.624], [7.876, 5.114, 9.938], [0.137, 11.049, 2.878], [7.062, 7.19, 0.101], [1.366, 1.974, 7.707], [10.624, 10.913, 7.503], [2.447, 1.179, 2.229], [2.519, 10.609, 7.054]], "Si": [[4.904, 6.116, 3.173], [7.393, 5.267, 8.391], [0.505, 8.23, 0.133], [8.211, 10.149, 2.31], [2.632, 4.366, 2.015], [7.351, 5.582, 0.093], [6.181, 8.146, 1.066], [10.454, 0.023, 5.933], [0.593, 5.345, 11.246], [7.239, 9.469, 7.341]], "Ta": [[2.696, 7.369, 5.117], [3.893, 0.402, 3.338], [10.2, 9.429, 8.603], [11.195, 5.078, 4.63], [11.043, 11.168, 0.966], [2.256, 1.026, 6.447], [8.97, 7.071, 6.064], [8.283, 1.773, 3.93], [5.727, 3.147, 1.574], [3.947, 9.52, 7.886], [4.605, 3.726, 7.898], [1.304, 3.739, 8.737], [8.912, 1.186, 9.953], [3.352, 9.757, 0.252]]}}, "structure_relaxed_by_dft": {"cubic_cell_side_angstrom": 11.226, "positions_angstrom": {"Hf": [[6.724, 4.305, 5.149], [9.554, 3.19, 6.658], [5.39, 1.138, 9.681], [2.613, 1.737, 0.114], [9.528, 3.507, 1.472], [5.615, 0.941, 6.394], [0.77, 1.808, 3.403], [10.865, 8.911, 3.465]], "O": [[2.557, 1.407, 4.492], [1.713, 3.709, 3.21], [1.271, 2.518, 10.156], [5.126, 1.599, 2.737], [9.122, 1.932, 8.233], [9.937, 5.249, 6.016], [7.042, 10.898, 6.802], [7.7, 11.18, 3.383], [5.668, 4.683, 3.352], [8.817, 2.278, 11.205], [0.483, 0.687, 5.323], [3.999, 0.241, 10.922], [8.987, 8.87, 2.851], [2.075, 8.246, 0.416], [3.923, 2.617, 9.676], [3.023, 8.043, 6.716], [8.404, 5.098, 1.218], [5.932, 2.248, 8.036], [7.495, 2.797, 2.43], [5.038, 4.228, 6.178], [10.514, 4.725, 2.853], [1.631, 10.983, 0.155], [11.151, 6.693, 0.503], [0.03, 8.563, 9.88], [3.779, 2.0, 6.775], [3.679, 10.133, 2.152], [9.874, 2.028, 3.115], [10.295, 7.965, 7.24], [7.202, 0.285, 9.794], [8.552, 3.491, 4.819], [10.727, 4.033, 8.036], [10.607, 4.177, 11.209], [9.223, 1.149, 5.641], [4.873, 8.601, 0.217], [5.691, 8.763, 7.645], [10.288, 11.054, 10.168], [3.714, 3.35, 1.343], [4.467, 6.905, 4.503], [10.179, 9.87, 5.014], [8.018, 6.527, 7.636], [1.143, 5.401, 9.702], [5.704, 5.078, 8.548], [3.43, 5.717, 2.558], [10.383, 7.107, 4.477], [5.716, 7.186, 2.27], [1.642, 5.806, 5.114], [6.879, 9.481, 1.472], [5.983, 2.094, 0.173], [1.691, 8.452, 4.001], [6.539, 2.11, 5.037], [0.199, 1.813, 1.26], [2.741, 4.343, 7.811], [9.109, 10.977, 1.237], [4.729, 11.138, 8.13], [1.747, 4.856, 0.862], [0.007, 3.24, 5.164], [7.861, 8.596, 6.018], [3.252, 9.231, 9.514], [4.535, 11.1, 5.014], [11.094, 9.144, 1.272], [7.55, 6.109, 4.963], [5.987, 4.775, 0.556], [7.719, 4.092, 7.17], [8.274, 9.304, 8.531], [7.884, 5.074, 9.842], [0.244, 10.978, 2.837], [7.111, 7.159, 0.072], [1.183, 2.061, 7.555], [10.544, 10.779, 7.42], [2.468, 1.286, 2.145], [2.438, 10.573, 7.083]], "Si": [[4.9, 6.119, 3.131], [7.341, 5.229, 8.32], [0.478, 8.147, 0.152], [8.164, 10.092, 2.238], [2.638, 4.386, 2.075], [7.371, 5.543, 0.092], [6.188, 8.096, 1.015], [10.348, 11.2, 5.855], [0.502, 5.286, 11.181], [7.17, 9.361, 7.265]], "Ta": [[2.698, 7.322, 5.043], [3.836, 0.445, 3.297], [10.153, 9.259, 8.487], [11.165, 5.031, 4.533], [11.032, 11.202, 0.938], [2.172, 1.056, 6.403], [8.901, 6.998, 5.908], [8.189, 1.713, 3.943], [5.75, 3.174, 1.583], [3.874, 9.44, 7.844], [4.526, 3.697, 7.916], [1.167, 3.735, 8.728], [8.87, 1.081, 9.838], [3.32, 9.669, 0.291]]}}, "run_times": ["melt and quench on the learned potential PET-MAD-S 1.6 (with VASP's single points, to correct its pressure), 6 runs (100 to 103 atoms): 5,819 to 7,727 s each on 4 vCPUs (AMD EPYC).", "r²SCAN+rVV10 relaxation in VASP, 6 runs (100 to 103 atoms): 383 to 1,268 s each on 16 vCPUs (AMD EPYC, Intel Xeon).", "r²SCAN response to a field in VASP, 4 runs (100 to 103 atoms): 1,193 to 2,614 s each on 16 vCPUs (AMD EPYC, Intel Xeon).", "r²SCAN+rVV10 force constants in VASP, 4 runs (100 to 103 atoms): 547 to 657 s each on 16 vCPUs (AMD EPYC, Intel Xeon).", "r²SCAN+rVV10 elastic constants in VASP, 6 runs (100 to 103 atoms): 867 to 1,667 s each on 16 vCPUs (AMD EPYC).", "HSE06 levels in VASP, 4 runs (100 to 103 atoms): 187 to 745 s each on 16 vCPUs (AMD EPYC).", "r²SCAN optical spectrum in VASP, 4 runs (100 to 103 atoms): 476 to 848 s each on 16 vCPUs (AMD EPYC, Intel Xeon).", "r²SCAN response to a field in VASP (again, by damped steps, as the Born charges had missed their sum rule) (103 atoms): 3,366 s on 16 vCPUs (AMD EPYC)."]}